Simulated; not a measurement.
{"formula": "InGa3As4", "space_group": "P-43m", "property": "quasiparticle band gap", "method": {"name": "G₀W₀ from r²SCAN, without phonons or spin–orbit coupling, but for the values that name the coupling", "program": "dft", "known_error": "In our tests on 16 semiconductors with heavy atoms, none an oxide, G₀W₀ from r²SCAN missed the measured band gap by 0.2 eV on average without spin–orbit coupling, and by 0.13 with it."}, "notes": ["For the gap with spin–orbit coupling, each band edge is moved as the coupling moves it in r²SCAN.", "The DFT code gives the quasiparticle levels, and our own scripts extrapolate them in plane waves and k-points and interpolate them onto a denser mesh of k-points."], "structure": {"cell": {"a": 5.757}, "sites": [["In", "1a", 0, 0, 0], ["Ga", "3c", 0, 0.5, 0.5], ["As", "4e", 0.2596, 0.2596, 0.2596]], "relaxed_in": "r²SCAN+rVV10", "starting_structure": "an ordered model of a disordered alloy, made by putting other elements into a structure from the Materials Project or the Crystallography Open Database and relaxing it with the learned potential PET-OMat"}, "values": {"band_gap_eV": 1.04, "gap_type": "direct", "valence_top_at": "Γ", "conduction_bottom_at": "Γ", "least_direct_gap_eV": 1.04, "numerical_error_eV": 0.06, "quasiparticle_weight_at_valence_top": 0.76, "quasiparticle_weight_at_conduction_bottom": 0.78, "gap_between_the_same_states_in_r²SCAN_eV": 0.64, "gap_between_the_same_states_with_bare_exchange_eV": 5.4, "band_gap_with_spin_orbit_eV": 0.93, "least_direct_gap_with_spin_orbit_eV": 0.93}, "measured": ["Measured on In0.25Ga0.75As (alloy, F-43m): band gap 1.18 eV (film, strained on GaAs, optical measurement)."], "ground_state": {"method": "r²SCAN+rVV10", "program": "dft", "energy_above_hull_meV_per_atom": 20, "band_gap_eV": 0.62, "magnetic_order": "none"}, "notes_on_the_results": {"notes": ["G₀W₀ starts from r²SCAN without rVV10, whose gap on this structure is 0.64 eV.", "On 125 k-points, with the screening and the empty bands cut off at 100 eV, G₀W₀'s gap is an unconverged 1.13 eV. Extrapolating the mesh, from 54 and 125 points, changes that by +0.02 eV. Extrapolating the basis, by runs with harder PAW files and cutoffs of up to 260 eV on a coarser mesh, and by a remainder that is fitted to higher cutoffs in small cells, changes it by −0.12 eV. The numerical error is about ±0.06 eV, mostly from the basis."]}, "run_times": {"this_property": ["G₀W₀@r²SCAN quasiparticle energies with their ground state, 5 runs (8 atoms): from 8 s (4 k-points, 489 bands, 100 eV screening cutoff) to 60 s (4 k-points, 1,888 bands, 260 eV screening cutoff) on 4 vCPUs (AMD EPYC), summing to 2.6 min.", "G₀W₀@r²SCAN quasiparticle energies with their ground state (8 atoms, 5×5×5 k-mesh, 489 bands, 100 eV screening cutoff): 28 s on 16 vCPUs (AMD EPYC).", "r²SCAN+rVV10 single point with band energies (8 atoms, 128 k-points, bands at 15 k-points): 10 s on 4 vCPUs (AMD EPYC).", "r²SCAN single point, 2 runs (8 atoms): 5 s (54 k-points) and 7 s (256 k-points) on 4 vCPUs (AMD EPYC).", "r²SCAN single point with band energies, 2 runs (8 atoms, 128 k-points): 5 s (bands at 2 k-points) and 11 s (bands at 48 k-points) on 4 vCPUs (AMD EPYC).", "r²SCAN+SOC single point with band energies (8 atoms, 5×5×5 k-mesh, with a search for the band edges over many further k-points): 8 s on 16 vCPUs (AMD EPYC).", "Together these used 23 vCPU-minutes."]}}